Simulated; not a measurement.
{"formula": "CrB", "space_group": "Cmcm", "property": "an error bar on a formation energy", "method": {"name": "BEEF-vdW's ensemble, starting from the crystal as relaxed in r²SCAN", "program": "VASP 6.6.1", "settings": {"compare": "elements"}, "run_in": "BEEF-vdW", "as_run": ["Energies in BEEF-vdW, by VASP. Each spread is one standard deviation over its ensemble of functionals, with the structures and densities held.", "The crystal was relaxed again in BEEF-vdW, from its ground state's magnetic order, and its volume grew by 1.3% and it lost its moments."], "by_quantity": ["formation energy: BEEF-vdW, with its ensemble's spread"], "in_general": "The crystal, its elements and competing phases are relaxed in BEEF-vdW, a trained functional with an ensemble of variants (Wellendorff et al., 2012). Of our 124 nonmagnetic compounds, 65% had a measured enthalpy within one spread. BEEF-vdW's formation enthalpies were 0.18 eV per atom too shallow for insulators, 0.12 for carbides, nitrides and borides, and about right for intermetallics. The spread misses errors that all variants share, as in NiO. VASP gives the energies, their parts, forces and stresses, and ASE makes the ensemble's members from the parts. Our own scripts step the structures to their minima, take differences between phases, and work out the members' spread and shares."}, "notes": ["Energies in BEEF-vdW, by VASP. Each spread is one standard deviation over its ensemble of functionals, with the structures and densities held.", "It wasn't set against any competing phase.", "All the ensemble's functionals are GGAs, so its spread leaves out what a U or exact exchange would do to d or f electrons with moments. Our 124 test compounds had no moments."], "structure": {"cell": {"a": 2.905, "b": 7.815, "c": 2.912}, "sites": [["Cr", "4c", 0, 0.1453, 0.25], ["B", "4c", 0, 0.4351, 0.25]], "relaxed_in": "r²SCAN", "starting_structure": "a measured one from the Crystallography Open Database"}, "values": {"formation_energy_in_BEEF-vdW_in_eV_per_atom": -0.507, "spread_of_the_formation_energy_over_BEEF-vdW's_ensemble_in_eV_per_atom": 0.119}, "notes_on_the_results": {"notes": ["The crystal was relaxed again in BEEF-vdW, from its ground state's magnetic order, and its volume grew by 1.3% and it lost its moments.", "Formation energy: −0.507 eV per atom, with a spread of 0.119, from antiferromagnetic bcc Cr (space group Im-3m) and α-rhombohedral B (space group R-3m)."], "on_the_method": {"uncertainty_of_the_calculation": {"formation energy": "0.12 eV per atom"}}}, "run_times": {"this_calculation": ["VASP, BEEF-vdW single point, 3 runs (8 atoms, spin-polarised): from 41 s (80 k-points, light settings) to 3.8 min (750 k-points) on 16 vCPUs (AMD EPYC), summing to 8.1 min.", "The learned potential PET-OMat, finite-difference Hessian to precondition DFT's relaxation, 2 runs (8 atoms): 8 to 10 s each on 4 vCPUs (Intel Xeon).", "VASP, BEEF-vdW relaxation, 2 runs (8 atoms): 2.9 min (288 k-points, 4 steps) and 3.6 min (750 k-points, 3 steps) on 16 vCPUs (AMD EPYC).", "VASP, BEEF-vdW single point with its error ensemble, 3 runs: from 36 s (12 atoms, 6×6×6 k-mesh) to 83 s (8 atoms, 750 k-points) on 16 vCPUs (AMD EPYC), summing to 2.6 min.", "Together these used 4.6 vCPU-hours."]}}